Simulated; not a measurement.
{"formula": "Zr2VMo3", "space_group": "R-3m", "property": "surface energy and work function", "of": {"face": "(0 1 -1 2)", "terminations": ["VMo, with Zr at 0.94 Å beneath it as cut", "Zr, with 2 Mo at 0.94 Å beneath it as cut"]}, "method": {"name": "r²SCAN on a slab", "program": "dft", "known_error": "In our r²SCAN tests, work functions were 0.2 eV too low on average and up to 0.7 (37 faces of 16 crystals), and five elements' mean surface energies within 21% of measurement; compounds' are untested."}, "notes": ["The surface stress is rough: in our test on one face of a metal, it went from 0.8 to 1.9 N/m with the mesh and the thickness.", "The slab's two sides differ, so its energy and stress are their means, and any pair of numbers is in the order of the terminations.", "The slab is bare and stoichiometric. A learned potential (PET-OMat) chose its cut and starting positions, from which r²SCAN relaxed it, with its middle held. A reconstruction may have been missed, and no other thickness was tried."], "structure": {"cell": {"a": 5.317, "c": 13.082}, "sites": [["Zr", "6c", 0, 0, 0.375], ["V", "3a", 0, 0, 0], ["Mo", "9d", 0.5, 0, 0.5]], "relaxed_in": "r²SCAN", "starting_structure": "a calculated one from the Alexandria database", "slab": {"atoms": 24, "thickness_A": 15.1, "surface_cell": {"a": 5.32, "b": 5.33, "gamma": 90.0}}}, "values": {"mean_surface_energy_J_per_m2": 2.75, "work_function_eV": [3.65, 3.48], "mean_tensile_surface_stress_averaged_over_directions_N_per_m": 2.4, "outer_atoms_move_out_from_slab_middle_A": [{"Mo": -0.1, "V": -0.17}, {"Zr": -0.24}]}, "ground_state": {"method": "r²SCAN", "program": "dft", "energy_above_hull_meV_per_atom": 0, "magnetic_order": "none"}, "notes_on_the_results": {"notes": ["The cut breaks 24.7 Zr–Mo (3.12 to 3.13 Å), 10.6 Zr–V (3.12 Å), 7.1 Mo–Mo (2.66 Å), 7.1 V–Mo (2.67 Å) and 7.1 Zr–Zr (3.26 to 3.27 Å) bonds per nm², for the two new faces together.", "Another cut of this face gives 2.69 J/m²."]}, "run_times": {"this_property": ["The learned potential PET-OMat, first guess at the structure, which DFT may not use (6 atoms): 9 s on 4 vCPUs (AMD EPYC).", "The learned potential PET-OMat, screening and relaxations of candidate slabs, 4 runs (at most 112 atoms): from 37 s (1 face) to 2.1 min (12 faces) on 16 vCPUs, summing to 4.5 min.", "r²SCAN relaxation in a fixed cell, 6 runs (cell with vacuum): from 26 s (24 atoms, 49 k-points, 6 steps) to 2.0 min (48 atoms, 28 k-points, 7 steps) on 16 vCPUs (AMD EPYC), summing to 7.4 min.", "r²SCAN single point, 9 runs: from 27 s (24 atoms, 121 k-points, cell with vacuum) to 90 s (48 atoms, 66 k-points, cell with vacuum) on 16 vCPUs, summing to 9.8 min.", "r²SCAN single point, 3 runs (6 atoms): from 39 s (1,815 k-points) to 3.3 min (2,178 k-points) on 4 vCPUs, summing to 6.6 min.", "Together these used 6.2 vCPU-hours.", "These runs were for 6 cuts of its faces together."]}}